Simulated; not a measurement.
{"formula": "Ti3GaC", "space_group": "Pmmn", "property": "electric field gradients and quadrupole couplings", "method": {"name": "r²SCAN", "program": "dft", "known_error": "In our tests on 74 crystals, none a known magnet or with a U, 83 quadrupole couplings lay typically 10% from the measured ones, but small ones can be far off, and in four salts with nearly degenerate d orbitals Fe's Mössbauer splittings were mostly 1.6 to 3 times too large."}, "notes": ["The gradients are for atoms at rest. Vzz is the tensor's principal value of largest size. A coupling is the size of eQVzz/h, for the isotope's tabulated quadrupole moment Q (Stone, IAEA, INDC(NDS)-0833, 2021). A site's number counts its element's sites in the structure's order.", "The gradients are those of the magnetic state, whose order, uneven filling of the orbitals or slight distortion can give a site a gradient or an asymmetry that the structure's symmetry forbids. Where it makes a site's atoms differ, the largest is given. An NQR line leaves out the hyperfine field of that order, which would split it.", "The remaining notes are on the crystal's structure and ground state.", "r²SCAN can give a metal moments that are too large, or that the real one lacks, and can choose the wrong order."], "caution": "Some of these results are doubtful; see the notes after them.", "structure": {"origin_choice": 2, "cell": {"a": 3.082, "b": 4.291, "c": 10.64}, "sites": [["Ti", "2a", 0.25, 0.25, 0.0574], ["Ti", "2a", 0.25, 0.25, 0.7824], ["Ti", "2b", 0.25, 0.75, 0.4719], ["Ga", "2a", 0.25, 0.25, 0.3137], ["C", "2b", 0.25, 0.75, 0.0779]], "relaxed_in": "r²SCAN", "starting_structure": "a calculated one from the Alexandria database"}, "values": {"sites": {"Ti1": {"Vzz_1e21_V_per_m2": -3.03, "asymmetry": 0.35, "isotope": "49Ti", "quadrupole_coupling_size_MHz": 18.1, "highest_NQR_line_MHz": 3.83}, "Ti2": {"Vzz_1e21_V_per_m2": 6.56, "asymmetry": 0.07, "isotope": "49Ti", "quadrupole_coupling_size_MHz": 39.2, "highest_NQR_line_MHz": 8.39}, "Ti3": {"Vzz_1e21_V_per_m2": -4.05, "asymmetry": 0.12, "isotope": "49Ti", "quadrupole_coupling_size_MHz": 24.2, "highest_NQR_line_MHz": 5.18}, "Ga": {"Vzz_1e21_V_per_m2": 10.2, "asymmetry": 0.24, "Vzz_axis": "along a", "isotope": "69Ga", "quadrupole_coupling_size_MHz": 42.0, "highest_NQR_line_MHz": 21.2}, "C": {"Vzz_1e21_V_per_m2": -0.35, "asymmetry": 0.96}}}, "ground_state": {"method": "r²SCAN", "program": "dft", "energy_above_hull_meV_per_atom": 89, "magnetic_order": "antiferromagnetic"}, "notes_on_the_results": {"notes": ["By Löwdin's projections, Ga's p orbital along the axis of Vzz holds 0.74 electrons, and the two across it 0.98 each on average. These counts move charge from anions to cations, so they compare only between sites with like neighbours, and to about 0.03 electron. In our tests such counts followed large changes of a gradient, but not always those of about 10%.", "At Ti1, Ti2, Ti3 and C, a coarser mesh of k-points may change the gradient by up to a quarter, or by 0.04 × 10²¹ V/m² where it is small.", "Where the asymmetry is near 1, Vzz's sign and axis say little.", "The remaining notes are on the crystal's structure and ground state.", "The crystal lies 89 meV per atom above another structure of this formula, one from OQMD in space group Cmcm.", "In its magnetic order, a distortion shifts atoms by up to 0.03 Å, which is averaged out in the structure that is given."]}, "run_times": {"this_property": ["r²SCAN single point with electric field gradients, 2 runs (20 atoms, spin-polarised): 2.5 min (324 k-points) and 3.2 min (648 k-points) on 16 vCPUs (Intel Xeon).", "r²SCAN single point (20 atoms, 324 k-points, spin-polarised): 62 s on 16 vCPUs (AMD EPYC).", "Together these used 1.8 vCPU-hours."]}}